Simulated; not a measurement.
{"material": "Ta(110) on LaOBr(001) (matlockite structure)", "family": "metal films on oxides and halides", "design": {"metal": "Ta(110)", "substrate": "LaOBr(001)"}, "interface": "Ta(110) on LaOBr(001) (matlockite structure)", "metal_structure": "bcc", "model": "A clean film on a clean face, at 0 K. It is strained to a common cell with at least six of its atoms to a layer, and never to a smaller one or a multiple of that, even where the two lattices match, so it usually meets the face at many different sites. The work of adhesion is the work to part them, or twice the metal's surface energy if that is less. The contact angle follows from it by the Young–Dupré equation.", "method": "r²SCAN+rVV10 with PAW at 450 eV, in the DFT code. The learned potential PET-MAD searched for the face's reconstruction and the film's placing, and DFT relaxed the lowest that it found, with the ceramic's lower half held and the film's outer layers rigid. There is no dipole correction. Each material's crystal and surface energy, and an insulator's band edges, were calculated once beforehand, and aren't among this design's timed runs.", "check_against_measurements": {"summary": "The work of adhesion was compared with published wetting, mostly read at second hand (Harding 1970, Ogino 1973, Li 1992, Gladkikh 2015, and others). Nearly all is of liquid drops, whose works were divided by 0.78, the median ratio of the liquids' measured tensions to the calculated surface energies. On 46 pairs, changes were 0.73 J/m² off, against 0.84 for predicting none, but changes of substrate alone were no better than predicting none, and Fe, Co and Ni on silica came out about 1 J/m² too low. So the least change is supported only for a change of metal. A single contact angle, fitted to all pairs, does better, at 0.60. Pairs that reacted in the laboratory were left out, though some are allowed here, such as Ti on MgO. The angle was not scored, and the height and the barrier are unchecked. Three pairs that were found later, on Y₂O₃ and BaTiO₃, were missed by 0.4 to 0.6 J/m², and leave those figures nearly as they are. Only 16 of the listed crystals were compared, so the rest are unchecked, as are films of Sb, Bi and compounds.", "properties": {"work of adhesion": {"bar": "missed, with an error in a change of 0.73 J/m² where at most 0.45 was allowed, and 73% of signs right where 80% were needed", "least_change_taken_as_resolved": "0.8 J/m²"}}, "failed": {"a work of adhesion's change between two substrates": "an error in a change of 0.68 J/m², against a bar of 0.45 and 0.60 for predicting no change"}}, "work_of_adhesion_J_per_m2": 0.52, "work_to_part_J_per_m2": 0.52, "work_to_part_before_sides_relax_J_per_m2": 0.63, "work_to_part_by_PET_MAD_J_per_m2": 0.24, "given_back_as_sides_relax_J_per_m2": {"film": 0.03, "ceramic": 0.08}, "contact_angle_degrees": 145, "metal_surface_energy_J_per_m2": 2.86, "ceramic_surface_energy_mean_of_both_faces_J_per_m2": 0.23, "first_layer_above_highest_ceramic_atom_angstrom": 2.3, "first_layer_to_nearest_ceramic_atom": {"Ta–Br": {"least_angstrom": 2.74, "mean_angstrom": 2.93, "film_atoms": 9, "film_atoms_near_the_least": 6, "near_means_within_angstrom": 0.35}, "Ta–La": {"least_angstrom": 4.13, "mean_angstrom": 4.35, "film_atoms": 9, "film_atoms_near_the_least": 7, "near_means_within_angstrom": 0.35}, "Ta–O": {"least_angstrom": 5.17, "mean_angstrom": 5.32, "film_atoms": 9, "film_atoms_near_the_least": 9, "near_means_within_angstrom": 0.35}}, "in_the_top_angstrom_of_a_cell_of_the_bare_face": "1 Br", "area_angstrom2": 68.7, "film_principal_strains": [0.0266, -0.0321], "angle_as_laid_between_film_shortest_in_plane_bond_and_face_shortest_repeat_degrees": 0.0, "k_mesh": [3, 3, 1], "electron_barrier_with_HSE06_edges_eV": 1.24, "ceramic_HSE06_gap_on_its_mesh_eV": 5.18, "barrier_range_over_the_middle_atoms_eV": 0.17, "barrier_definition": "The bulk's HSE06 conduction edge, lined up on the electrostatic potential at the slab's middle atoms, less the slab's r²SCAN+rVV10 Fermi level. The range is the span of those atoms' line-ups. That span is between single sites of a thin, relaxed slab, and isn't the mean's error. In 173 test designs the innermost atoms alone moved the mean by at most about 0.25 eV.", "bulk_HSE06_and_r2SCAN_edges_seconds_on_16_CPUs": 27, "crystals": ["LaOBr is indexed in P4/nmm, with a = 4.143 Å, c = 7.410 Å, as DFT relaxed it. It started from the Crystallography Open Database's entry 1530049, which PET-MAD relaxed first."], "structure_relaxed_by_PET_MAD": {"cell_angstrom": [[8.287, 0.0, 0.0], [0.0, 8.287, 0.0], [0.0, 0.0, 33.455]], "elements": ["Br", "Br", "Br", "Br", "La", "La", "La", "La", "O", "O", "O", "O", "O", "O", "O", "O", "La", "La", "La", "La", "Br", "Br", "Br", "Br", "Br", "Br", "Br", "Br", "La", "La", "La", "La", "O", "O", "O", "O", "O", "O", "O", "O", "La", "La", "La", "La", "Br", "Br", "Br", "Br", "Ta", "Ta", "Ta", "Ta", "Ta", "Ta", "Ta", "Ta", "Ta", "Ta", "Ta", "Ta", "Ta", "Ta", "Ta", "Ta", "Ta", "Ta", "Ta", "Ta", "Ta", "Ta", "Ta", "Ta", "Ta", "Ta", "Ta", "Ta", "Ta", "Ta", "Ta", "Ta", "Ta", "Ta", "Ta", "Ta"], "positions_angstrom": [[2.07, 8.285, 5.5], [2.07, 4.141, 5.5], [6.214, 8.285, 5.5], [6.214, 4.141, 5.5], [8.285, 2.07, 7.087], [8.285, 6.213, 7.087], [4.141, 2.07, 7.087], [4.141, 6.213, 7.087], [8.285, 8.285, 8.278], [8.285, 4.142, 8.278], [4.141, 8.285, 8.278], [4.141, 4.142, 8.278], [2.07, 2.07, 8.278], [2.07, 6.214, 8.278], [6.213, 2.07, 8.278], [6.213, 6.214, 8.278], [2.07, 8.285, 9.472], [2.07, 4.142, 9.472], [6.213, 8.285, 9.472], [6.213, 4.142, 9.472], [0.0, 2.072, 10.97], [0.0, 6.215, 10.97], [4.143, 2.072, 10.97], [4.143, 6.215, 10.97], [2.077, -0.006, 13.093], [2.073, 4.144, 13.095], [6.236, 0.001, 13.093], [6.241, 4.138, 13.094], [8.312, 2.059, 14.533], [8.299, 6.222, 14.533], [4.159, 2.073, 14.511], [4.167, 6.209, 14.51], [8.31, 8.284, 15.835], [8.31, 4.141, 15.816], [4.167, 8.284, 15.756], [4.166, 4.141, 15.743], [2.088, 2.062, 15.77], [2.077, 6.214, 15.783], [6.258, 2.065, 15.786], [6.245, 6.218, 15.772], [2.122, 8.271, 16.938], [2.1, 4.144, 16.926], [6.21, 8.299, 16.943], [6.231, 4.138, 16.927], [8.611, 2.024, 18.713], [8.023, 6.251, 18.706], [4.156, 2.127, 18.346], [4.182, 6.149, 18.349], [9.674, 6.023, 20.935], [6.903, 4.988, 21.028], [12.472, 4.153, 20.892], [9.766, 8.774, 21.02], [6.894, 7.817, 21.021], [12.411, 6.932, 20.91], [9.76, 3.318, 21.029], [6.981, 10.568, 20.937], [12.535, 9.657, 20.909], [11.113, 5.064, 23.224], [8.332, 4.145, 23.244], [5.549, 3.23, 23.227], [11.096, 7.829, 23.257], [8.337, 6.909, 23.224], [5.559, 5.99, 23.231], [11.103, 10.59, 23.229], [8.324, 9.668, 23.224], [5.564, 8.749, 23.257], [9.711, 5.986, 25.625], [6.949, 5.065, 25.625], [12.473, 4.144, 25.625], [9.711, 8.748, 25.625], [6.949, 7.827, 25.625], [12.473, 6.907, 25.625], [9.711, 3.224, 25.625], [6.949, 10.59, 25.625], [12.473, 9.669, 25.625], [11.092, 5.065, 27.955], [8.33, 4.144, 27.955], [5.568, 3.224, 27.955], [11.092, 7.827, 27.955], [8.33, 6.907, 27.955], [5.568, 5.986, 27.955], [11.092, 10.59, 27.955], [8.33, 9.669, 27.955], [5.568, 8.748, 27.955]]}, "structure_relaxed_by_DFT": {"cell_angstrom": [[8.287, 0.0, 0.0], [0.0, 8.287, 0.0], [0.0, 0.0, 33.455]], "elements": ["Br", "Br", "Br", "Br", "La", "La", "La", "La", "O", "O", "O", "O", "O", "O", "O", "O", "La", "La", "La", "La", "Br", "Br", "Br", "Br", "Br", "Br", "Br", "Br", "La", "La", "La", "La", "O", "O", "O", "O", "O", "O", "O", "O", "La", "La", "La", "La", "Br", "Br", "Br", "Br", "Ta", "Ta", "Ta", "Ta", "Ta", "Ta", "Ta", "Ta", "Ta", "Ta", "Ta", "Ta", "Ta", "Ta", "Ta", "Ta", "Ta", "Ta", "Ta", "Ta", "Ta", "Ta", "Ta", "Ta", "Ta", "Ta", "Ta", "Ta", "Ta", "Ta", "Ta", "Ta", "Ta", "Ta", "Ta", "Ta"], "positions_angstrom": [[2.07, 8.285, 5.5], [2.07, 4.141, 5.5], [6.214, 8.285, 5.5], [6.214, 4.141, 5.5], [8.285, 2.07, 7.087], [8.285, 6.213, 7.087], [4.141, 2.07, 7.087], [4.141, 6.213, 7.087], [8.285, 8.285, 8.278], [8.285, 4.142, 8.278], [4.141, 8.285, 8.278], [4.141, 4.142, 8.278], [2.07, 2.07, 8.278], [2.07, 6.214, 8.278], [6.213, 2.07, 8.278], [6.213, 6.214, 8.278], [2.07, 8.285, 9.472], [2.07, 4.142, 9.472], [6.213, 8.285, 9.472], [6.213, 4.142, 9.472], [0.0, 2.072, 10.97], [0.0, 6.215, 10.97], [4.143, 2.072, 10.97], [4.143, 6.215, 10.97], [2.073, -0.004, 13.058], [2.072, 4.144, 13.057], [6.23, 0.002, 13.058], [6.231, 4.14, 13.058], [8.306, 2.065, 14.551], [8.294, 6.218, 14.551], [4.152, 2.074, 14.545], [4.161, 6.209, 14.544], [8.3, 8.285, 15.804], [8.3, 4.141, 15.787], [4.157, 8.284, 15.726], [4.157, 4.142, 15.724], [2.069, 2.064, 15.744], [2.059, 6.215, 15.76], [6.256, 2.068, 15.761], [6.245, 6.218, 15.745], [2.104, 8.27, 16.951], [2.084, 4.148, 16.95], [6.211, 8.298, 16.952], [6.232, 4.135, 16.951], [8.527, 2.025, 18.642], [8.098, 6.258, 18.635], [4.133, 2.113, 18.257], [4.185, 6.168, 18.262], [9.735, 5.977, 20.892], [6.941, 5.02, 20.979], [12.463, 4.148, 20.893], [9.742, 8.739, 21.009], [6.9, 7.843, 21.002], [12.455, 6.926, 20.896], [9.698, 3.277, 20.98], [6.903, 10.607, 20.895], [12.476, 9.659, 20.893], [11.11, 5.08, 23.218], [8.321, 4.149, 23.232], [5.532, 3.218, 23.219], [11.1, 7.828, 23.238], [8.347, 6.91, 23.197], [5.563, 5.988, 23.214], [11.082, 10.596, 23.213], [8.296, 9.675, 23.199], [5.547, 8.757, 23.237], [9.704, 5.991, 25.546], [6.942, 5.07, 25.546], [12.467, 4.149, 25.546], [9.704, 8.753, 25.546], [6.942, 7.832, 25.546], [12.467, 6.912, 25.546], [9.704, 3.228, 25.546], [6.942, 10.594, 25.546], [12.467, 9.674, 25.546], [11.085, 5.07, 27.877], [8.323, 4.149, 27.877], [5.561, 3.228, 27.877], [11.085, 7.832, 27.877], [8.323, 6.912, 27.877], [5.561, 5.991, 27.877], [11.085, 10.594, 27.877], [8.323, 9.674, 27.877], [5.561, 8.753, 27.877]]}, "notes_on_the_results": {"warnings": ["The ceramic itself would cleave for less than the work of adhesion, at 0.47 J/m²."]}, "run_times": ["search of a film's placings with PET-MAD (84 atoms): 38 s on 16 vCPUs (AMD EPYC).", "r²SCAN+rVV10 relaxation of a slab, 5 runs (36 to 84 atoms): 24 to 310 s each on 16 vCPUs (AMD EPYC, Intel Xeon).", "r²SCAN+rVV10 levels of a slab (84 atoms): 53 s on 16 vCPUs (AMD EPYC)."]}